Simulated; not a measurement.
{"formula": "C18H8BrClF2O3", "space_group": "P-1", "property": "spin–orbit splittings at the band edges", "method": {"name": "r²SCAN with spin–orbit coupling", "program": "dft", "known_error": "In our tests on 11 semiconductors with no atom heavier than tellurium, r²SCAN's split-off energies were typically 5% under the measured ones (in Carrier and Wei, arXiv:cond-mat/0403409), while its gaps are usually too narrow, and its spin splittings have had only one test against measurement (Sakano et al., arXiv:1205.3005)."}, "notes": ["The bands, and so the gap, were made self-consistent with spin–orbit coupling, with no atom moved.", "The crystal has an inversion, which with time reversal keeps every level twofold, so no band's spins are split.", "Coordinates of k are in the reciprocal axes of the conventional cell.", "The remaining notes are on the crystal's structure and ground state.", "In a crystal of molecules, the gap in r²SCAN+rVV10 was typically 35 to 45% narrower than by G₀W₀ in our tests."], "structure": {"cell": {"a": 8.047, "b": 8.668, "c": 11.847, "alpha": 81.12, "beta": 80.05, "gamma": 68.6}, "sites": [["C", "2i", 0.0241, 0.2633, 0.0154], ["C", "2i", 0.0391, 0.7538, 0.8646], ["C", "2i", 0.0443, 0.2907, 0.2148], ["C", "2i", 0.0636, 0.7723, 0.0652], ["C", "2i", 0.0586, 0.2423, 0.5666], ["C", "2i", 0.1716, 0.3186, 0.9796], ["C", "2i", 0.1797, 0.8188, 0.8284], ["C", "2i", 0.1863, 0.9795, 0.6329], ["C", "2i", 0.1865, 0.345, 0.1775], ["C", "2i", 0.2023, 0.8304, 0.0279], ["C", "2i", 0.2467, 0.8342, 0.7038], ["C", "2i", 0.2558, -0.0011, 0.519], ["C", "2i", 0.2511, 0.3582, 0.0592], ["C", "2i", 0.2589, 0.8619, 0.9087], ["C", "2i", 0.3818, 0.7043, 0.6482], ["C", "2i", 0.3901, 0.8728, 0.4651], ["C", "2i", 0.3942, 0.9432, 0.8736], ["C", "2i", 0.4526, 0.7217, 0.5333], ["H", "2i", -0.0039, 0.2794, 0.3057], ["H", "2i", 0.0193, 0.7549, 0.1563], ["H", "2i", 0.2188, 0.3316, 0.8884], ["H", "2i", 0.2501, 0.3775, 0.2393], ["H", "2i", 0.3628, 0.4028, 0.0308], ["H", "2i", 0.446, 0.8894, 0.3761], ["H", "2i", 0.4754, 0.9375, 0.941], ["H", "2i", 0.4413, 0.3828, 0.5037], ["O", "2i", 0.0604, 0.1289, 0.6632], ["O", "2i", 0.1745, 0.1625, 0.4759], ["O", "2i", 0.4171, 0.0161, 0.7792], ["Br", "2i", 0.4767, 0.4945, 0.7348], ["Cl", "2i", 0.3065, 0.8722, 0.1308], ["F", "2i", 0.1083, 0.6859, 0.4623], ["F", "2i", 0.1066, 0.3656, 0.5907]], "relaxed_in": "r²SCAN+rVV10", "starting_structure": "a measured one from the Crystallography Open Database"}, "values": {"r²SCAN_gap_without_the_coupling_eV": 2.22, "r²SCAN_gap_with_the_coupling_eV": 2.22, "valence_top_at": "near k = (0, 0.08, −0.33)", "conduction_bottom_at": "zone-boundary point k = (0, 0, 0.5)", "valence_spin_splitting_meV": 0, "valence_spin_splitting_coefficient_α_eV_Å": 0, "conduction_spin_splitting_meV": 0, "conduction_spin_splitting_coefficient_α_eV_Å": 0}, "ground_state": {"method": "r²SCAN+rVV10", "program": "dft", "energy_above_hull_meV_per_atom": 296, "magnetic_order": "none"}, "notes_on_the_results": {"notes": ["Without the coupling, neither edge is a threefold level that lies clear of the other bands, so no split-off energy is given."]}, "run_times": {"this_property": ["r²SCAN single point, 2 runs (66 atoms): 9 s (12 k-points) and 18 s (60 k-points) on 16 vCPUs.", "r²SCAN single point with band energies, 3 runs (66 atoms, 12 k-points): from 26 s (bands at 25 k-points) to 47 s (bands at 95 k-points) on 16 vCPUs (Intel Xeon), summing to 1.7 min.", "r²SCAN+SOC single point with band energies (66 atoms, 12 k-points, with a search for the band edges over many further k-points): 48 s on 16 vCPUs (Intel Xeon).", "Together these used 47 vCPU-minutes."]}}